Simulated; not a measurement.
{"step": "Al(CH3CH(CH2)CH3)(Cp)* → Al(Cp)* + CH3CH(CH2)CH3*", "abbreviations": {"CH3CH(CH2)CH3": "isobutyl, C4H9", "Cp": "cyclopentadienyl, C5H5"}, "face": "θ-CuAl₂(001)", "about": "Part of a network of reactions for the thermal atomic layer deposition of CuAl2 on itself. The slab was cut from the crystal at rev-vdW-DF2's lattice (a = 6.044, c = 4.870 Å), and is 7.1 Å thick, with its lowest 55% of atoms held and Al outermost. In rev-vdW-DF2 it had the lowest surface energy of 29 endings of 9 low-index faces that aren't polar, each in its smallest cell, at chemical potentials midway between those of the film's equilibria with its two neighbouring solids. In rev-vdW-DF2's tests of this slab with Cl, CO and an adatom, a finer k-mesh than the energies' moved an energy of adsorption by up to 0.07 eV (5.8%), a wider cell (where the site was the same) by 0.02 eV (1.8%), and more held layers by 0.10 eV (8.0%), where the percentages are of those energies' mean size. The film is taken to be this form of the crystal, though it may grow in another, or be amorphous.", "method": "Plane-wave PAW DFT in our DFT code. rev-vdW-DF2 made the structures and vibrations, from starts that learned potentials proposed, and r²SCAN+rVV10, optB88-vdW and RPBE are single points on those structures. optB88-vdW is close kin to rev-vdW-DF2, so their agreement shows little, and RPBE has no dispersion, so it binds large fragments too weakly. A star marks what is adsorbed. Each fragment is alone in its cell on a clean face, where a film that grows is crowded and rough. Energies are electronic, with no zero-point energy unless they say so. The slab is Al80Cu30, with its lowest 60 atoms held, in a cell of 1.83 nm² by 25 Å, with a dipole correction. Its k-mesh is 2×2 shifted for structures and 3×3 for energies, which are extrapolated from a Gaussian smearing of 0.2 eV. Each energy had a search for lower electronic states. rev-vdW-DF2's also tested for a magnet, and the other methods have spin only where it found one. Wavenumbers are with the slab held still, so by the reduced mass the stretch of a bond to one of its atoms is too low, by up to about half where that atom is much the lighter. Reactants and products are each at their lowest found, and apart, from runs that aren't among those timed here. Atoms count as bonded within 1.22 times the sum of their covalent radii plus 0.1 Å, and hollows of different stacking aren't told apart.", "search": "The learned potential PET-MAD began 18 scans and 40 guesses with the bonds half made, and refined the lowest, which it also tried at 24 other places. Another learned potential climbed from 32 copies of the lowest tops. A second search began from a low pose of Al(CH3CH(CH2)CH3)(Cp)* that DFT had relaxed, and DFT also tried pulling that apart. DFT tried 4 of the lowest paths, and a lower one may exist. Moves between sites and conformers are taken to be faster than the step. One calculator jumped between all these structures, which is the likely cause of any warning on its trajectory's energy.", "known_errors": ["Against 15 barriers of small molecules on Ru, Rh, Ir and NiAl, derived from measurements (three are those of functionals that match molecular beams, one of them RPBE), the mean absolute error was 0.41 eV (46% of the mean size) in rev-vdW-DF2, 0.50 (55%) in r²SCAN+rVV10, 0.35 (39%) in optB88-vdW and 0.16 (18%) in RPBE. On average rev-vdW-DF2 put the 7 from the gas 0.56 eV (77%) too low, the 5 splittings on the surface 0.29 eV (31%) too low and the 3 recombinations 0.28 eV (22%) too high. In rev-vdW-DF2, 29 differences between them of over 0.2 eV (0.87 on average) were 58% off, and 86% had the right sign. So rev-vdW-DF2 missed our pass mark (0.2 eV and 25%, with differences under 50% off and 85% right in sign). RPBE met it. Trends between faces are barely tested. No measured case had a halogen, a precursor or a large ligand, or was on Mo or a silicide.", "In all 26 whole reactions that were checked against tabulated enthalpies (of metal halides, carbonyls and RuO₄), all four methods put the way from the gaseous precursor to the film too far uphill, by a mean 1.6 to 1.9 eV a molecule (47% to 57% of the mean size). Their spread doesn't show this error, and how it's shared among the steps is unknown.", "A random 162 steps were searched again on PET-MAD alone, about three times as hard and from another seed. In rev-vdW-DF2 its top was over 0.1 eV lower (about 14% of a typical barrier) in 24, and that much higher in 11. Only 10 of the lower ones were converged saddles that lead to the products, and those were at most 0.5 eV lower.", "As a test of the program alone, VASP made r²SCAN+rVV10 single points on the same structures for 1099 steps of smaller fragments without spin. Its barriers differed from our DFT code's by a mean 0.004 eV (0.6% of their mean size), and by at most 0.03."], "outcome": "The top is a saddle that was converged on DFT's forces, with a negative curvature along its mode. DFT relaxations from its two sides gave the structures before and after it. Those could stop at 0.05 eV/Å, so either may be a shelf and no true minimum.", "top_above_the_reactants_eV": {"rev-vdW-DF2": 0.41, "r²SCAN+rVV10": 0.5, "optB88-vdW": 0.37, "RPBE": 0.29, "range": "0.21 eV, 54% of their mean size (0.13 eV without RPBE)"}, "reaction_energy_eV": {"rev-vdW-DF2": 0.01, "r²SCAN+rVV10": 0.04, "optB88-vdW": 0.05, "RPBE": -0.45, "range": "0.50 eV, 364% of their mean size (0.04 eV without RPBE)", "signs": "differ, but only by RPBE's"}, "rates": {"about": "By transition-state theory, at kT/h over the highest in free energy of the top and the two sides, with no tunnelling, diffusion or count of equivalent paths. Where two fragments meet, a constant is per site, and is to be multiplied by both coverages. The adsorbate's atoms vibrate harmonically on a rigid slab, with imaginary modes and those under 50 cm⁻¹ raised to that, which understates the entropy of what is loosely bound.", "°C": [200, 300, 400], "forward": {"rev-vdW-DF2_zero_point_change_to_the_top_eV": 0.02, "rev-vdW-DF2_prefactor_over_the_top_at_300_°C_per_s": "6.2e+13", "log10_rate_constant_per_s": {"rev-vdW-DF2": [9.1, 9.9, 10.5], "r²SCAN+rVV10": [8.1, 9.2, 9.9], "optB88-vdW": [9.5, 10.3, 10.8], "RPBE": [10.4, 11.0, 11.5], "range": [2.3, 1.8, 1.6], "range_without_RPBE": [1.4, 1.1, 0.9]}}, "backward": {"rev-vdW-DF2_zero_point_change_to_the_top_eV": -0.03, "rev-vdW-DF2_prefactor_over_the_top_at_300_°C_per_s": "1.0e+12", "log10_rate_constant_per_s": {"rev-vdW-DF2": [8.0, 8.7, 9.2], "r²SCAN+rVV10": [7.4, 8.3, 8.8], "optB88-vdW": [8.9, 9.5, 9.9], "RPBE": [4.5, 5.8, 6.8], "range": [4.4, 3.7, 3.1], "range_without_RPBE": [1.5, 1.2, 1.1]}}}, "in_rev-vdW-DF2": {"apart": {"Al(CH3CH(CH2)CH3)(Cp)*": "Al to 2 Al; C to 1 Al (×3)", "Al(Cp)*": "Al to 3 Al", "CH3CH(CH2)CH3*": "C to 1 Al"}, "along_the_path": {"before": {"eV_against_the_top_on_the_structures_mesh": -0.34, "parting_Al1–C2_Å": 2.01, "bonded": "Al to 2 Al; C to 1 Al"}, "top": {"eV_against_the_top_on_the_structures_mesh": 0.0, "parting_Al1–C2_Å": 2.52, "bonded": "Al to 3 Al; C to 1 Al"}, "after": {"eV_against_the_top_on_the_structures_mesh": -0.38, "parting_Al1–C2_Å": 4.14, "bonded": "Al to 3 Al; C to 1 Al"}}, "at_the_top": {"bonds_to_the_slab_Å": {"Al1–Al(s)": [2.55, 2.57, 3.02], "C2–Al(s)": [2.11]}, "own_bonds_Å": {"Al1–C2": 2.52, "C2–C5": 1.55, "C5–C7": 1.53, "C5–C11": 1.53, "C15–C17": 1.42, "C17–C19": 1.4, "Al1–C21": 2.08, "C19–C21": 1.46, "C15–C23": 1.39, "C21–C23": 1.45}, "bader_charge_e": "not given, as its basins were doubtful", "work_function_eV": {"clean": 4.06, "with_it": 3.91}, "largest_move_of_a_slab_atom_Å": 0.67, "wavenumbers_cm-1": "51i 27 40 46 52 67 90 103 134 138 167 191 223 238 242 285 351 387 414 510 573 587 622 718 738 769 788 817 819 849 885 892 924 937 976 983 986 1047 1048 1058 1106 1146 1160 1201 1234 1291 1300 1304 1344 1356 1364 1366 1402 1423 1433 1445 1447 1463 2774 2843 2885 2921 2925 2985 2985 2999 3000 3063 3091 3108 3118 3138", "structure_Å": "Al1 0.00 0.00 2.04; C2 -0.93 -2.28 2.54; H3 -0.74 -1.47 3.29; H4 -2.04 -2.35 2.59; C5 -0.30 -3.54 3.19; H6 -0.45 -4.38 2.48; C7 -1.02 -3.91 4.48; H8 -2.09 -4.09 4.31; H9 -0.93 -3.10 5.23; H10 -0.59 -4.83 4.93; C11 1.20 -3.39 3.42; H12 1.65 -4.34 3.73; H13 1.72 -3.05 2.50; H14 1.40 -2.65 4.20; C15 2.41 1.17 3.87; H16 3.47 0.94 3.97; C17 1.87 2.32 3.23; H18 2.45 3.13 2.79; C19 0.48 2.23 3.24; H20 -0.23 2.98 2.89; C21 0.11 0.97 3.88; H22 -0.85 0.82 4.38; C23 1.36 0.36 4.29; H24 1.45 -0.57 4.84; Al(s) -1.77 0.65 0.30; Al(s) 1.81 -0.48 0.32; Al(s) -0.84 -2.42 0.44"}}, "notes": ["Whatever has over nine atoms other than H is in a wider cell than the rest. Each energy is taken against its own cell's clean slab."], "run_times": ["a search for a fragment's poses with the learned potential PET-MAD (134 atoms): 1,124 s on 16 vCPUs (AMD EPYC).", "a search for a step's saddles with the learned potential PET-MAD, 2 runs (134 atoms): 3,222 to 4,346 s each on 16 vCPUs (AMD EPYC, Intel Xeon).", "rev-vdW-DF2 search for a saddle and its ends in our DFT code, with the learned potential PET-MAD choosing the steps, 4 runs (134 atoms): 474 to 1,878 s each on 16 vCPUs (AMD EPYC, Intel Xeon).", "rev-vdW-DF2 relaxation of a slab in our DFT code (110 atoms): 31 s on 16 vCPUs (AMD EPYC).", "rev-vdW-DF2 single point on a slab in our DFT code, with a search for lower electronic states, 3 runs (110 to 134 atoms): 31 to 241 s each on 16 vCPUs (AMD EPYC).", "r²SCAN+rVV10 single point on a slab in our DFT code, with a search for lower electronic states, 2 runs (110 to 134 atoms): 165 to 225 s each on 16 vCPUs (AMD EPYC).", "optB88-vdW single point on a slab in our DFT code, with a search for lower electronic states, 2 runs (110 to 134 atoms): 66 to 109 s each on 16 vCPUs (AMD EPYC).", "RPBE single point on a slab in our DFT code, with a search for lower electronic states, 2 runs (110 to 134 atoms): 41 to 63 s each on 16 vCPUs (AMD EPYC).", "searches for saddles and their ends with a learned potential, and not DFT (134 atoms): 36 s on one shared H100.", "rev-vdW-DF2 force constants of an adsorbate by finite differences in our DFT code, 4 runs (134 atoms): 1,094 to 2,437 s each on 16 vCPUs (AMD EPYC, Intel Xeon)."]}